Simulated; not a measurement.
{"formula": "CoNiSb", "space_group": "P4/nmm", "property": "magnetic ordering temperature, exchange couplings and magnons", "method": {"name": "r²SCAN linear response, with a classical Monte Carlo", "program": "The DFT code and UppASD 6.0.2"}, "notes": ["These values belong to the calculated collinear order, which may well not be the real one, and another order would have others.", "The spins are turned slightly, with all the electrons free to relax, and the energy is mapped on E = −Σ J e·e over pairs of unit vectors, so a positive J favours parallel spins.", "The model leaves out anisotropy, which can hold a collinear order against a small gain.", "The Curie–Weiss temperature is much rougher than an ordering temperature, and can have the wrong sign where couplings compete.", "A coupling's neighbours are the number of such pairs that an atom of its first site has, on average.", "The values leave out spin–orbit coupling.", "The remaining notes are on the crystal's structure and ground state.", "r²SCAN puts the magnetic metals Cr, Fe and Co too low in energy beside many of their compounds, so one that has been made can seem unstable, most of all where that element is among its competing phases.", "A non-collinear magnetic order, of which none was calculated, may be lower.", "r²SCAN can give a metal moments that are too large, or that the real one lacks, and can choose the wrong order."], "caution": "Some of these results are doubtful; see the notes after them.", "values": {"neel_temperature_K": null, "mean_field_temperature_K": null, "curie_weiss_temperature_K": -183, "model_keeps_the_order": false, "magnon_bandwidth_meV": null, "mean_spins_with_what_they_induce_μB": {"Co": 2.02}, "chief_couplings": [{"pair": "Co–Co", "distance_Å": 3.98, "neighbours": 4, "spins": "half opposed", "J_meV": -14.4}, {"pair": "Co–Co", "distance_Å": 3.98, "neighbours": 4, "spins": "opposed", "J_meV": -7.0}, {"pair": "Co–Co", "distance_Å": 4.11, "neighbours": 2, "spins": "opposed", "J_meV": -2.0}, {"pair": "Co–Co", "distance_Å": 4.11, "neighbours": 2, "spins": "parallel", "J_meV": -0.2}, {"pair": "Co–Co", "distance_Å": 5.61, "neighbours": 2, "spins": "parallel", "J_meV": 11.4}, {"pair": "Co–Co", "distance_Å": 5.61, "neighbours": 2, "spins": "parallel", "J_meV": 7.4}, {"pair": "Co–Co", "distance_Å": 5.82, "neighbours": 2, "spins": "opposed", "J_meV": 1.9}, {"pair": "Co–Co", "distance_Å": 6.88, "neighbours": 8, "spins": "half opposed", "J_meV": -1.1}, {"pair": "Co–Co", "distance_Å": 6.95, "neighbours": 4, "spins": "parallel", "J_meV": 1.4}, {"pair": "Co–Co", "distance_Å": 6.95, "neighbours": 4, "spins": "opposed", "J_meV": 0.2}, {"pair": "Co–Co", "distance_Å": 9.09, "neighbours": 2, "spins": "parallel", "J_meV": 1.8}, {"pair": "Co–Co", "distance_Å": 9.09, "neighbours": 2, "spins": "opposed", "J_meV": 1.0}]}, "structure": {"origin_choice": 2, "cell": {"a": 3.968, "c": 5.825}, "sites": [["Ni", "2a", 0.75, 0.25, 0], ["Co", "2c", 0.25, 0.25, 0.2574], ["Sb", "2c", 0.25, 0.25, 0.7099]], "relaxed_in": "r²SCAN", "starting_structure": "a guess, made by putting other elements into a known structure and scaling its cell"}, "ground_state": {"method": "r²SCAN", "program": "dft", "energy_above_hull_meV_per_atom": 220, "magnetic_order": "antiferromagnetic"}, "notes_on_the_results": {"notes": ["With all its spins parallel, the crystal lies 22 meV per spin above this order in r²SCAN, which is far less than in the model. So its spins don't follow the model, and none of these values can be relied on.", "In this calculation it is a metal.", "All of one atom's couplings add up to: Co +88.0 meV. In such a sum each counts as positive where it favours this order. The model fades them out between 12 and 24 Å, and each sum is of the faded ones, though the chief couplings are given whole. Pairs that the crystal's symmetry relates have different couplings in this order, which no Heisenberg model on a rigid lattice would give. One cause may be that the order strains the cell, so that the pairs' lengths differ from those listed by up to 0.07 Å. The couplings are therefore averaged, and then add up to: Co +67.1 meV. In the model, parallel spins lie 57 meV per spin above this order, with the structure held.", "Cooled in UppASD, the model ends in a spiral or canted state, 10 meV per spin below this order. That gain is 23.8% of the cooled state's energy. In that state the Co–Co pairs at 3.98 Å that are opposed in this order have a mean cosine of +0.33, and the Co–Co pairs at 3.98 Å that are parallel in this order have a mean cosine of −1.00. That is for the averaged couplings. With those that were calculated, a small turn lowers this order's energy.", "In a classical Monte Carlo (UppASD) the cooled state orders at 247 K, against 341 K in mean field. Since that state isn't the collinear order that was calculated, neither of its temperatures is given as a value. Couplings from small turns may not hold so far from the calculated order, so they suggest only that turning some spins would lower it.", "The response is on a k-mesh of 600 points, with a smearing of 0.1 eV.", "A metal's distant couplings converge slowly. In our test on 142 metals of up to 16 atoms, by the force theorem, a k-mesh 1.5 times as fine, with the couplings faded out by 36 Å, changed the mean-field temperature by a median 1%. It changed those stiffnesses and magnon speeds that we would give as values by a median 3%, and one in ten by over 14%, and it reversed the order's stability against small turns in 9 of the metals.", "The remaining notes are on the crystal's structure and ground state.", "The crystal's relaxation moved far from the starting structure.", "Another structure of this formula, one built by analogy with a form of MnCoSb, in space group Fm-3m, lies 30 meV per atom below the crystal.", "In its magnetic order, a distortion strains the crystal by up to 1.3%, which is averaged out in the structure that is given."]}, "run_times": {"this_property": ["r²SCAN single point (12 atoms, 75 k-points, spin-polarised, light settings): 21 s on 4 vCPUs (AMD EPYC).", "r²SCAN single point with exchange couplings (12 atoms, 600 k-points, spin-polarised): 22 min on 8 vCPUs (Intel Xeon).", "UppASD, classical Heisenberg Monte Carlo temperature scan with the model's ground state (4 spins and 2,536 couplings per cell, supercells of some thousands of spins): 4.8 min on 4 vCPUs (AMD EPYC).", "Together these used 3.3 vCPU-hours."]}}